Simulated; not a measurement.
{"formula": "CaZn2Ga6", "space_group": "P4/mmm", "property": "relaxed structure and formation energy", "method": {"name": "r²SCAN", "program": "dft", "known_error": "On alloys and other crystals with few anions or none in our tests, it missed measured formation enthalpies by 0.05 eV per atom and volumes by 1.5% on average. Its competing phases and elements may have used any of our builds. Put on one zero, their energies agreed within 0.13 meV per atom in nine of ten, but about one magnetic run in fifty ended in another state."}, "notes": ["A learned potential took the relaxation's first steps, and DFT finished it. No distortion of lower symmetry was looked for, except any that an order of spins or orbitals brings, so the crystal may be unstable against one.", "The hull is built from a list of measured and predicted phases of these elements, in the same method. Most of those were relaxed by a learned potential and then loosely by DFT, which in a few left the potential's cell as it was.", "The states at the Fermi level are averaged over about 0.1 eV.", "A label such as Ga1 counts that element's sites, in the structure's order.", "The formation energy is relative to fcc Ca, hcp Zn and α-Ga.", "Our list of phases has no other structure of this formula, so none was compared."], "structure": {"cell": {"a": 4.124, "c": 9.75}, "sites": [["Ca", "1a", 0, 0, 0], ["Zn", "2h", 0.5, 0.5, 0.1252], ["Ga", "1b", 0, 0, 0.5], ["Ga", "1d", 0.5, 0.5, 0.5], ["Ga", "4i", 0, 0.5, 0.2863]], "relaxed_in": "r²SCAN", "before_relaxation": {"source": "a calculated one from the Alexandria database", "space_group": "P4/mmm", "cell": {"a": 4.252, "c": 9.67}, "sites": [["Ca", "1a", 0, 0, 0], ["Zn", "2h", 0.5, 0.5, 0.1263], ["Ga", "1b", 0, 0, 0.5], ["Ga", "1d", 0.5, 0.5, 0.5], ["Ga", "4i", 0, 0.5, 0.2868]]}}, "values": {"formation_energy_eV_per_atom": -0.091, "energy_above_hull_meV_per_atom": 157, "cohesive_energy_eV_per_atom": 2.54, "band_gap_eV": 0.0, "states_at_fermi_level_per_eV_per_atom": 0.42, "unenhanced_sommerfeld_coefficient_mJ_per_K2_per_mol_of_atoms": 1.0, "density_g_per_cm3": 5.9, "volume_Å3_per_atom": 18.42, "magnetic_order": "none", "dimensions_of_bonding": 3, "is_polar": false, "nearest_neighbours_Å": {"Zn–Zn": 2.44, "Zn–Ga": 2.59, "Ga–Ga": 2.92, "Ca–Zn": 3.16}, "neighbours": {"Ca": "8 Zn at 3.16 Å and 8 Ga at 3.47 Å", "Zn": "1 Zn at 2.44 Å, 4 Ga at 2.59 Å and 4 Ca at 3.16 Å", "Ga1": "12 Ga (4 at 2.92 and 8 at 2.93 Å) [cuboctahedron]", "Ga2": "12 Ga (4 at 2.92 and 8 at 2.93 Å) [cuboctahedron]", "Ga3": "2 Zn at 2.59 Å (105° apart), 8 Ga (4 at 2.92 and 4 at 2.93 Å) and 2 Ca at 3.47 Å [cuboctahedron]"}, "lowest_mixture_of_other_formulas": [{"formula": "CaZnGa3", "space_group": "I-4m2", "share_of_atoms": 0.508, "formation_energy_eV_per_atom": -0.438, "structure_is_from": "Alexandria"}, {"formula": "Ga", "share_of_atoms": 0.362}, {"formula": "Ca4Zn51", "space_group": "R-3", "share_of_atoms": 0.13, "formation_energy_eV_per_atom": -0.196, "structure_is_from": "the Materials Project"}], "energy_above_that_mixture_meV_per_atom": 157}, "notes_on_the_results": {"notes": ["No moments survive from a start with parallel spins."]}, "run_times": {"relaxation_and_ground_state": ["The learned potential PET-MAD, first guess at the structure, which DFT may not use (9 atoms): 11 s on 4 vCPUs (AMD EPYC).", "r²SCAN single point, 3 runs (9 atoms): from 8 s (196 k-points, light settings) to 10 s (64 k-points, spin-polarised) on 4 vCPUs (AMD EPYC), summing to 27 s.", "r²SCAN relaxation (9 atoms, 256 k-points, 10 steps): 50 s on 4 vCPUs (Intel Xeon).", "r²SCAN relaxation (9 atoms, 576 k-points, 6 steps): 18 s on 16 vCPUs (Intel Xeon).", "r²SCAN single point with band energies (9 atoms, 256 k-points, bands at 144 k-points): 7 s on 16 vCPUs (Intel Xeon).", "Together these used 13 vCPU-minutes."]}}